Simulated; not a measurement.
{"formula": "Ba2La2O5", "space_group": "Pnma", "property": "spin–orbit splittings at the band edges", "method": {"name": "r²SCAN with spin–orbit coupling", "program": "dft", "known_error": "In our tests on 11 semiconductors with no atom heavier than tellurium, r²SCAN's split-off energies were typically 5% under the measured ones (in Carrier and Wei, arXiv:cond-mat/0403409), while its gaps are usually too narrow, and its spin splittings have had only one test against measurement (Sakano et al., arXiv:1205.3005)."}, "notes": ["The bands, and so the gap, were made self-consistent with spin–orbit coupling, with no atom moved.", "The crystal has an inversion, which with time reversal keeps every level twofold, so no band's spins are split.", "The remaining notes are on the crystal's structure and ground state.", "The gap in r²SCAN is typically 20 to 30% too narrow, by our tests."], "caution": "The crystal's structure or ground state is in some doubt; see the notes after the results.", "values": {"r²SCAN_gap_without_the_coupling_eV": 2.94, "r²SCAN_gap_with_the_coupling_eV": 2.84, "valence_top_at": "Γ", "conduction_bottom_at": "Γ", "valence_spin_splitting_meV": 0, "valence_spin_splitting_coefficient_α_eV_Å": 0, "conduction_spin_splitting_meV": 0, "conduction_spin_splitting_coefficient_α_eV_Å": 0}, "structure": {"cell": {"a": 6.579, "b": 17.229, "c": 6.58}, "sites": [["Ba", "8d", 0.0437, 0.1115, 0.4847], ["La", "4a", 0, 0, 0], ["La", "4c", 0.0596, 0.25, 0.9545], ["O", "4c", 0.4094, 0.25, 0.8643], ["O", "8d", 0.0501, 0.6396, 0.8991], ["O", "8d", 0.2044, 0.5255, 0.2956]], "relaxed_in": "r²SCAN", "starting_structure": "a calculated one from the Alexandria database"}, "ground_state": {"method": "r²SCAN", "program": "dft", "energy_above_hull_meV_per_atom": 70, "magnetic_order": "none"}, "notes_on_the_results": {"notes": ["Without the coupling, neither edge is a threefold level that lies clear of the other bands, so no split-off energy is given.", "The remaining notes are on the crystal's structure and ground state.", "Another structure of this formula, one built by analogy in space group Pbam, lies 12 meV per atom below the crystal."]}, "run_times": {"this_property": ["r²SCAN+SOC single point with band energies (36 atoms, 18 k-points, with a search for the band edges over many further k-points): 82 s on 16 vCPUs (AMD EPYC)."]}}